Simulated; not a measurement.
{"formula": "Y3Ga5O12", "space_group": "Ia-3d", "property": "surface energy and band edges", "of": {"face": "(1 1 0)", "terminations": ["half a plane of O, with O at 0.10 Å and YGaO at 0.36 Å beneath it as cut", "half a plane of O, with O at 0.48 Å and 2 Ga at 0.72 Å beneath it as cut"]}, "method": {"name": "r²SCAN on a slab", "program": "dft"}, "notes": ["The cut leaves half of one plane on each side, and a face that ends in a whole plane can have very different values.", "The cut breaks 11.2 Ga–O (1.84 to 1.99 Å) and 11.2 Y–O (2.34 to 2.44 Å) bonds per nm², for the two new faces together.", "The slab's two sides differ, so its energy and stress are their means, and any pair of numbers is in the order of the terminations.", "The slab is bare and stoichiometric. A learned potential (PET-OMat) chose its cut.", "The remaining notes are on the crystal's structure and ground state.", "The gap in r²SCAN is typically 20 to 30% too narrow, by our tests."], "caution": "Some of these results are doubtful; see the notes after them.", "structure": {"cell": {"a": 12.282}, "sites": [["Y", "24c", 0.125, 0, 0.25], ["Ga", "16a", 0, 0, 0], ["Ga", "24d", 0.375, 0, 0.25], ["O", "96h", 0.0276, 0.0552, 0.6499]], "relaxed_in": "r²SCAN", "starting_structure": "a measured one from the Crystallography Open Database", "slab": {"atoms": 240, "thickness_A": 26.1, "surface_cell": {"a": 10.64, "b": 10.64, "gamma": 109.5}}}, "values": {"mean_surface_energy_J_per_m2": null, "ionisation_energy_eV": null, "electron_affinity_eV": null}, "ground_state": {"method": "r²SCAN", "program": "dft", "energy_above_hull_meV_per_atom": 0, "magnetic_order": "none"}, "notes_on_the_results": {"notes": ["As cut, the slab has an electric field inside, from a polar cut or from charge that passes between its sides, and it wasn't relaxed. Another termination of this face needn't have one. Such a field tilts a slab's levels, and makes its energy depend on its thickness. So its figures are unreliable, and none is given as a value."], "on_the_method": {"known_error": "None applies, since it gives no value."}}, "run_times": {"this_property": ["The learned potential PET-OMat, first guess at the structure, which DFT may not use (80 atoms): 8 s on 4 vCPUs (Intel Xeon).", "The learned potential PET-OMat, screening and relaxations of candidate slabs, 4 runs: from 9 s (at most 128 atoms) to 5.9 min (at most 200 atoms, 1 face) on 16 vCPUs (AMD EPYC), summing to 12 min.", "r²SCAN single point, 9 runs (cell with vacuum): from 28 s (160 atoms, 1 k-point) to 15 min (240 atoms, 36 k-points) on 16 vCPUs (AMD EPYC), summing to 42 min.", "r²SCAN single point (80 atoms, 288 k-points): 7 s on one H100 GPU.", "r²SCAN single point (240 atoms, 36 k-points, cell with vacuum): 21 min on 32 vCPUs (Intel Xeon).", "r²SCAN single point, 3 runs: from 28 s (80 atoms, 12 k-points) to 5.3 min (160 atoms, 4 k-points, cell with vacuum) on 4 vCPUs (Intel Xeon), summing to 6.8 min.", "r²SCAN single point (80 atoms, 275 k-points): 6 s on one H100 GPU.", "r²SCAN single point (160 atoms, 4 k-points, cell with vacuum): 79 s on 16 vCPUs (AMD EPYC).", "r²SCAN relaxation in a fixed cell, 2 runs (160 atoms, 4 k-points, cell with vacuum): 2.5 min (9 steps) and 9.1 min (14 steps) on 16 vCPUs.", "r²SCAN relaxation in a fixed cell, 2 runs (240 atoms, 4 k-points, cell with vacuum): 3.7 min (9 steps) and 4.0 min (7 steps) on 16 vCPUs (AMD EPYC).", "r²SCAN single point with band energies, 2 runs (240 atoms, 4 k-points, bands at 14 k-points, cell with vacuum): 6.3 to 8.0 min each on 16 vCPUs (AMD EPYC).", "r²SCAN single point with band energies (80 atoms, 2×2×2 k-mesh, bands at 1 k-point): 24 s on 4 vCPUs (AMD EPYC).", "HSE06 single point (80 atoms, 2×2×2 k-mesh): 24 s on 32 vCPUs (AMD EPYC).", "HSE06 single point, 2 runs (160 atoms, cell with vacuum): 2.0 min (1 k-point) and 9.3 min (4 k-points) on 16 vCPUs (AMD EPYC).", "Together these used 38 vCPU-hours and 14 s of an H100.", "These runs were for 4 cuts of its faces together."]}}